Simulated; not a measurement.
{"formula": "CsLiLaCl5", "space_group": "C2/c", "property": "effective masses", "method": {"name": "r²SCAN+rVV10 without spin–orbit coupling or phonons, as the bare bands' conductivity masses, averaged over each edge's carriers at 300 K", "program": "The DFT code and BoltzTraP2 26.3.1"}, "notes": ["A carrier's mass is the harmonic mean over directions.", "The distance to the next band is the least at one k-point, among the states within 0.1 eV of the edge.", "A density-of-states mass gives the effective density of states at 300 K, and can lie under the conductivity mass where a band isn't parabolic.", "Values are capped at 50 mₑ. A heavier mass is only rough, and the interpolation's noise can make it far too light.", "Coordinates of k are in the reciprocal axes of the conventional cell.", "The remaining notes are on the crystal's structure and ground state.", "The gap of a halide in r²SCAN+rVV10 is typically 25 to 35% too narrow, by our tests."], "caution": "Some of these results are doubtful; see the notes after them.", "structure": {"cell": {"a": 8.963, "b": 12.444, "c": 10.189, "beta": 110.49}, "sites": [["Cs", "4e", 0, 0.3546, 0.25], ["Li", "4e", 0, 0.6887, 0.25], ["La", "4a", 0, 0, 0], ["Cl", "4e", 0, 0.0869, 0.25], ["Cl", "8f", 0.105, 0.2024, 0.6113], ["Cl", "8f", 0.1887, 0.4233, 0.929]], "relaxed_in": "r²SCAN+rVV10", "starting_structure": "a calculated one from the Alexandria database"}, "values": {"electron_mass_mₑ": "over 50", "electron_masses_by_direction_mₑ": {"along c": 28, "normal to the bc plane": "over 50", "along b": "over 50"}, "electron_density_of_states_mass_mₑ": 42, "effective_density_of_conduction_states_at_300_K_per_cm3": 6.9e+21, "conduction_bottom_at": "Γ", "distance_to_the_next_conduction_band_eV": 0.0, "hole_mass_mₑ": 12, "hole_masses_by_direction_mₑ": {"at 4° from the normal to the bc plane": 5.5, "along b": 19, "at 4° from c": "over 50"}, "hole_density_of_states_mass_mₑ": 17, "effective_density_of_valence_states_at_300_K_per_cm3": 1.7e+21, "valence_top_at": "Γ", "distance_to_the_next_valence_band_eV": 0.0}, "ground_state": {"method": "r²SCAN+rVV10", "program": "dft", "energy_above_hull_meV_per_atom": 89, "magnetic_order": "none"}, "notes_on_the_results": {"notes": ["Electrons, whose edge lies at Γ: 27.9 mₑ along c, 1600 normal to the bc plane and 1600 along b, with a harmonic mean of 81. Their density-of-states mass, with all bands and valleys, is 42.2 mₑ. At the edge's own wavevector, the next band lies 0.01 eV higher. Among the states within 0.1 eV of the edge, that vertical distance falls to zero.", "Holes, whose edge lies at Γ: 5.45 mₑ at 4° from the normal to the bc plane, 18.9 along b and 66 at 4° from c, with a harmonic mean of 11.9. Their density-of-states mass, with all bands and valleys, is 16.9 mₑ. At the edge's own wavevector, the next band lies 0.07 eV lower. Among the states within 0.1 eV of the edge, that vertical distance falls to zero.", "With spin–orbit coupling the valence top is at a point near k = (0.17, 0, −0.33), so the holes' masses may differ from these."], "on_the_method": {"known_error": "We have no test on bands as narrow as its electrons' and holes', whose masses depend strongly on the functional, and whose real carriers often hop as small polarons."}}, "run_times": {"this_property": ["r²SCAN+rVV10 single point with band energies, 6 runs (16 atoms, 3×3×3 k-mesh): from 10 s (bands at 32 k-points) to 47 s (bands at 320 k-points) on 16 vCPUs, summing to 2.6 min.", "r²SCAN+rVV10 single point with band energies (16 atoms, 3×3×3 k-mesh, bands at 1 k-point): 13 s on 4 vCPUs (Intel Xeon).", "BoltzTraP2, band interpolation and Boltzmann transport (16 atoms, 28 bands, 544 irreducible k-points): 34 s on 4 vCPUs (AMD EPYC).", "Together these used 45 vCPU-minutes."]}}